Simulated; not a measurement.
{"formula": "FeAuI4", "space_group": "I-4", "property": "magnetic ordering temperature, exchange couplings and magnons", "method": {"name": "r²SCAN+U+rVV10 (U = 2.5 eV on Fe) fit to collinear orders' energies, with a classical Monte Carlo", "program": "The DFT code and UppASD 6.0.2", "known_error": "On oxides and fluorides with a U it was mostly too low, and came within a quarter of the measured ordering temperature for 7 of 9 in our first test but only 1 of 11 in a second, where it gave 0.1 to 2 times the measured one, and it was far too high for a ferromagnetic iodide."}, "notes": ["These values belong to the calculated collinear order, which may well not be the real one, and another order would have others.", "The couplings are from the energies of collinear orders, with the relaxed crystal held. 12 runs were made, in cells of up to 24 atoms. The k-meshes have 12 to 36 points.", "The model leaves out anisotropy, which can hold a collinear order against a small gain.", "The Curie–Weiss temperature is much rougher than an ordering temperature, and can have the wrong sign where couplings compete.", "A coupling's neighbours are the number of such pairs that an atom of its first site has, on average.", "With the same couplings, quantum spins S would have mean-field and Curie–Weiss temperatures (S + 1)/S times as large as these classical ones.", "With a U the couplings and magnons may still be too strong. Classical spins order too low, which can hide that in the temperature.", "The values leave out spin–orbit coupling.", "The remaining notes are on the crystal's structure and ground state.", "In our tests on five chlorides and bromides, the gap in r²SCAN with a U was up to 1.5 eV too narrow.", "With spin–orbit coupling a gap in r²SCAN+U+rVV10 is usually too narrow, so it needn't be nearer the real one than the gap without.", "r²SCAN+U+rVV10 can choose the wrong magnetic order, or give one to a crystal that really has none."], "caution": "Some of these results are doubtful; see the notes after them.", "values": {"neel_temperature_K": null, "mean_field_temperature_K": null, "curie_weiss_temperature_K": -175, "model_keeps_the_order": false, "magnon_bandwidth_meV": null, "mean_spins_with_what_they_induce_μB": {"Fe": 5.0}, "chief_couplings": [{"pair": "Fe–Fe", "distance_Å": 6.13, "neighbours": 4, "spins": "parallel", "J_meV": -1.89}, {"pair": "Fe–Fe", "distance_Å": 7.27, "neighbours": 8, "spins": "opposed", "J_meV": -3.81}, {"pair": "Fe–Fe", "distance_Å": 8.67, "neighbours": 4, "spins": "parallel", "J_meV": -1.81}]}, "structure": {"cell": {"a": 6.129, "c": 11.67}, "sites": [["Fe", "2a", 0, 0, 0], ["Au", "2c", 0, 0.5, 0.25], ["I", "8g", 0.2287, 0.2643, 0.8784]], "relaxed_in": "r²SCAN+U+rVV10 (U = 2.5 eV on Fe)", "starting_structure": "a calculated one, made by putting other elements into a structure from the Materials Project or the Crystallography Open Database and relaxing it with the learned potential PET-OMat"}, "ground_state": {"method": "r²SCAN+U+rVV10", "program": "dft", "energy_above_hull_meV_per_atom": 104, "magnetic_order": "antiferromagnetic"}, "notes_on_the_results": {"notes": ["They are fitted to E = −Σ J e·e over pairs of unit vectors, so a positive J favours parallel spins. There are 3 couplings, out to 8.7 Å, which take in those of longer bonds. The fit misses the energies by 0.49 meV per spin, where those energies span 31 meV per spin. So large a misfit could hide weak couplings that matter, so the results are rough.", "All of one atom's couplings add up to: Fe +15.7 meV. In such a sum each counts as positive where it favours this order. In the model, parallel spins lie 30 meV per spin above this order, with the structure held.", "Cooled in UppASD, the model ends in a spiral or canted state, 1.0 meV per spin below this order. That gain is 11.7% of the cooled state's energy. In that state the Fe–Fe pairs at 7.27 Å that are opposed in this order have a mean cosine of −0.71, and the Fe–Fe pairs at 8.67 Å that are parallel in this order have a mean cosine of 0.00.", "In a classical Monte Carlo (UppASD) the cooled state orders at 33 K, against 69 K in mean field. Since that state isn't the collinear order that was calculated, neither of its temperatures is given as a value."]}, "run_times": {"this_property": ["r²SCAN+U+rVV10 single point, 4 runs (12 atoms, spin-polarised): from 43 s (24 k-points) to 66 s (36 k-points) on 4 vCPUs (Intel Xeon), summing to 3.9 min.", "r²SCAN+U+rVV10 single point, 8 runs (spin-polarised): from 10 s (12 atoms, 24 k-points) to 42 s (24 atoms, 12 k-points) on 16 vCPUs, summing to 3.6 min.", "UppASD, classical Heisenberg Monte Carlo temperature scan with the model's ground state (2 spins and 16 couplings per cell, supercells of some thousands of spins): 34 s on 16 vCPUs (AMD EPYC).", "Together these used 82 vCPU-minutes."]}}